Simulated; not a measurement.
{"material": "Fm-3m ZrO₂(110), distorted by relaxation, on Pm-3m RuAl(110)", "what": "A dielectric film's permittivity, and the inverse capacitance of its ideal interface, calculated in r²SCAN+rVV10", "check_against_measurements": "The interface capacitance from this method failed its check against measurements, so it is only an ideal, abrupt interface's and shouldn't be taken for a real device's. On six measured capacitors it did worse than guessing, being about 60 m²/F too low for two of amorphous Al₂O₃, for which sapphire stood in, and from 7 too low to 9 too high for the others. The permittivities were far better than guessing, but also missed the bars that were set beforehand: the static one through a few crystals with soft modes, and the electronic one narrowly.", "cell": {"method": "Both lattices are from r²SCAN+rVV10 in VASP, and the electrode is strained to fit the film. This is the pair's smallest fit, whose faces needn't be those that would grow. The learned potential PET-MAD, with D3's dispersion, relaxed 32 placings and chose the endings and how the two lie. r²SCAN+rVV10 in our DFT code then relaxed the stack to 0.01 eV/Å, within any symmetry that it nearly had, and with the electrode's last 3 Å held where that potential left it. The DFT runs have no spin. It wasn't searched for unstable modes, and nothing tests whether the two would react.", "film": {"bulk_lattice_lengths_A": [5.081, 5.081, 5.081], "atoms": 72, "thickness_between_outer_atoms_A": 20.2, "plane_at_the_interface_before_relaxing": "2 Zr and 4 O"}, "electrode": {"bulk_lattice_lengths_A": [2.979, 2.979, 2.979], "atoms": 30, "thickness_between_outer_atoms_A": 8.7, "plane_at_the_interface_before_relaxing": "3 Ru and 3 Al", "strain_in_the_plane": "−1.5% and −1.5%"}, "shortest_distance_across": "1.91 Å, from the electrode's Al to the film's O"}, "warnings": ["Some of these results are doubtful; see the notes after them."], "definitions": "The permittivity is along the film's normal. For a film of thickness t, 1/C per area is t/(ε ε₀) plus this one interface's inverse capacitance, and a capacitor's other interface adds its own. t counts from where the film would begin if all its atoms had the density of its middle, and each Å by which that plane is moved into the film adds 11.29/ε m²/F. A negative value only means that the film acts thinner than t. The added oxide thickness is the same quantity in Å of SiO₂. The electrode's imperfect screening is included. A small part of that, the Fermi level's rise within its bands, was worked out from its levels outside the program. Here t counts from 1.10 Å above the electrode's highest atom. Our DFT code's own output counts t from the input's dielectric_boundary, midway between the two sides, and lacks that small part, so it prints another value.", "with_relaxed_ions": {"method": "r²SCAN+rVV10, on 5×4 k-points with 0.15 eV of Gaussian smearing. A charged sheet over the film draws in 3×10¹² electrons per cm², and the values come from a straight line through the potential's change in the film. The ions relax in its field, at 0 K, with the film free along its normal and in shear but clamped in its plane. Constant forces cancel those that the first relaxation left.", "program": "Our DFT code (PAW, 500 eV)", "known_error": "The permittivity was a median of 4% from measurements at room temperature, on 39 crystals, but four of the five measured above 30 came out 18 to 110% too high. The inverse capacitance failed its check, and in trials on about 40 stacks a thicker film, a tighter relaxation or an electrode's finer k-mesh moved it by up to 0.8 m²/F, but for one that then fell into another structure.", "warnings": ["Some of these results are doubtful; see the notes after them."], "errors_from_the_lines_bend_and_any_leak_alone": {"permittivity": 0.4, "inverse_capacitance_m2_per_F": 0.05}, "static_permittivity": 31.2, "inverse_interface_capacitance_m2_per_F": 0.8, "added_oxide_thickness_A": 0.3, "notes_on_the_results": {"warnings": ["The gate stack's results may be inaccurate because the permittivity varies by 1.2% near the middle of the film. Use a thicker film of one material.", "So high a permittivity rests on a soft mode, and is very sensitive to the lattice and the temperature."]}}, "with_frozen_ions": {"method": "r²SCAN+rVV10, on 5×4 k-points with 0.15 eV of Gaussian smearing. A charged sheet over the film draws in 3×10¹² electrons per cm², and the values come from a straight line through the potential's change in the film. The ions are frozen.", "program": "Our DFT code (PAW, 500 eV)", "known_error": "The permittivity was 5% too high on average, against 36 measured crystals. This inverse capacitance wasn't compared with measurements. A k-mesh twice as fine moved it by up to 0.3 m²/F on ten electrodes. VASP repeated it within 0.5 on five of the six stacks that had a value in both codes.", "errors_from_the_lines_bend_and_any_leak_alone": {"permittivity": 0.01, "inverse_capacitance_m2_per_F": 0.07}, "electronic_permittivity": 5.11, "inverse_interface_capacitance_m2_per_F": -0.7, "added_oxide_thickness_A": -0.3}, "bulk_crystal": {"method": "The dielectric response of the film's bulk crystal in r²SCAN+rVV10, along the film's normal, at 0 K and in a fixed cell", "program": "our DFT code", "known_error": "Against measurements, the electronic value was 5% too high on average (41 crystals). The static one was a median of 5% off (43), but up to 60% too high where a mode is soft, and over three times too high in rutile.", "pressure_at_this_lattice_GPa": -0.4, "static_permittivity": 37.8, "electronic_permittivity": 5.33}, "structure": {"about": "As relaxed above. The first 72 atoms are the film's.", "cell_in_the_plane_A": [[0.0, 5.081], [-7.185, 0.0]], "symbols": "Zr O O Zr O O Zr O O Zr O O Zr O O Zr O O Zr O O Zr O O Zr O O Zr O O Zr O O Zr O O Zr O O Zr O O Zr O O Zr O O Zr O O Zr O O Zr O O Zr O O Zr O O Zr O O Zr O O Zr O O Ru Al Ru Al Ru Al Ru Al Ru Al Ru Al Ru Al Ru Al Ru Al Ru Al Ru Al Ru Al Ru Al Ru Al Ru Al", "positions_A": "-1.80 2.60 36.45; -3.46 3.77 36.70; -3.73 1.30 36.70; -3.59 5.08 35.04; -1.80 1.22 35.01; -1.80 3.79 34.74; -1.80 2.50 33.00; -3.76 3.82 33.07; -3.42 1.25 33.07; -3.59 0.00 31.29; -1.80 1.26 31.08; -1.80 3.83 31.44; -1.80 2.54 29.43; -3.39 3.83 29.45; -3.79 1.24 29.45; -3.59 0.00 27.64; -1.80 1.24 27.84; -1.80 3.82 27.43; -1.80 2.54 25.81; -3.81 3.83 25.82; -3.38 1.24 25.82; -3.59 0.00 24.01; -1.80 1.25 23.78; -1.80 3.84 24.22; -1.80 2.52 22.16; -3.38 3.83 22.18; -3.81 1.24 22.18; -3.59 5.08 20.40; -1.79 1.23 20.58; -1.79 3.83 20.13; -1.80 2.58 18.44; -3.80 3.80 18.57; -3.39 1.27 18.57; -3.59 0.00 16.89; -1.79 1.38 16.51; -1.80 3.93 16.87; -5.39 2.47 36.45; -7.32 3.77 36.70; 0.13 1.30 36.70; -7.19 5.08 35.04; -5.39 1.28 34.74; -5.39 3.85 35.01; -5.39 2.57 33.00; -7.02 3.82 33.07; -7.36 1.25 33.07; 0.00 0.00 31.29; -5.39 1.24 31.44; -5.39 3.81 31.08; -5.39 2.53 29.43; -0.20 3.83 29.45; 0.20 1.24 29.45; 0.00 0.00 27.64; -5.39 1.25 27.43; -5.39 3.83 27.84; -5.39 2.53 25.81; 0.21 3.83 25.82; -0.21 1.24 25.82; 0.00 0.00 24.01; -5.39 1.23 24.22; -5.39 3.82 23.78; -5.39 2.55 22.16; -0.22 3.83 22.18; 0.22 1.24 22.18; -7.19 5.08 20.40; -5.40 1.24 20.13; -5.40 3.84 20.58; -5.39 2.49 18.44; -6.99 3.82 18.55; -0.20 1.25 18.55; 0.00 0.00 16.87; -5.39 1.14 16.87; -5.40 3.69 16.51; -4.79 0.84 6.00; -4.79 3.38 6.03; -3.59 2.54 8.13; -5.99 1.69 8.11; -4.78 0.82 10.24; -4.76 3.35 10.24; -3.59 2.54 12.49; -5.98 1.67 12.32; -4.87 0.92 14.60; -4.83 3.45 14.70; 0.00 2.54 6.00; 0.00 5.08 6.03; -5.99 4.23 8.13; -1.20 3.38 8.11; 0.00 2.54 10.22; 0.00 5.08 10.24; -5.92 4.18 12.31; -1.21 3.40 12.32; 0.00 2.54 14.38; 0.00 5.08 14.10; -2.40 4.23 6.00; -2.40 1.69 6.03; -1.20 0.84 8.13; -3.59 5.08 8.11; -2.40 4.25 10.24; -2.43 1.72 10.24; -1.26 0.89 12.31; -3.59 5.08 12.45; -2.32 4.15 14.60; -2.36 1.62 14.70"}, "notes_on_the_results": {"warnings": ["In the film's middle, bonds have changed by 0.10 Å rms and the spacing by +1.1%. So it is no longer quite the named crystal."]}, "run_times": ["structure search with the learned potential PET-MAD and D3 (102 atoms): 288 s on 16 vCPUs (AMD EPYC).", "r²SCAN+rVV10 relaxation of the stack in our DFT code (102 atoms): 282 s on 16 vCPUs (AMD EPYC).", "r²SCAN+rVV10 gating of the stack with frozen ions in our DFT code (102 atoms): 374 s on 16 vCPUs (AMD EPYC).", "r²SCAN+rVV10 gating of the stack with relaxed ions in our DFT code (102 atoms): 1,270 s on 16 vCPUs (AMD EPYC).", "r²SCAN+rVV10 dielectric response of the bulk crystal in our DFT code (3 atoms): 14 s on 16 vCPUs (AMD EPYC)."]}